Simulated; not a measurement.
{"series": "Ions by the loss of hfac from Zn(hfac)X, in the gas", "what_changes": "the ligand X", "about": "These values are gathered from the members' own records, and the series may have further members that aren't given here. A pair of members is compared in the methods that have both. The methods disagree on it if two put it in opposite orders, each by more than any stated margin, and it's otherwise too close to tell if one is within that margin. Signs are counted likewise. A percentage is null where the mean size is within the margin. Agreement between methods doesn't show that they're right.", "quantities": [{"quantity": "the threshold at 0 K of dissociative attachment, with the electron on what is lost, in eV", "methods_and_checks": ["A threshold is the least energy that an electron has to bring for the parts at rest, with no barrier or resonance calculated, and a negative one means that the step gives out energy. Single points in PySCF, in a triple-zeta basis with diffuse functions (quadruple zeta for CCSD(T)), on ωB97X-D3(BJ) structures, with a shared spin–orbit shift and, unless the value is vertical, zero-point energy. A member may never have been made. Each ion has the lowest form that any start reached. Other isomers weren't searched for, and may lie lower. Thresholds of attachment aren't checked against measurements."], "members": [{"member": "e⁻ + ZnMe(hfac) → ZnMe + hfac⁻ (X = Me)", "ωB97M-V": 0.46, "PBE0-D3(BJ)": 0.38, "r²SCAN-D4": 0.38, "B2GP-PLYP-D3(BJ)": 0.47}, {"member": "e⁻ + ZnCl(hfac) → ZnCl + hfac⁻ (X = Cl)", "ωB97M-V": 0.24, "PBE0-D3(BJ)": 0.18, "r²SCAN-D4": 0.18, "B2GP-PLYP-D3(BJ)": 0.26}, {"member": "e⁻ + Zn(OH)(hfac) → Zn(OH) + hfac⁻ (X = OH, hydroxo)", "ωB97M-V": 0.26, "PBE0-D3(BJ)": 0.2, "r²SCAN-D4": 0.18, "B2GP-PLYP-D3(BJ)": 0.27}], "agreement": {"margin": 0.05, "all methods": {"on_each_member's_sign": {"agree": 3, "disagree": 0}, "on_each_pair's_order": {"agree": 2, "disagree": 0, "too_close_to_tell": 1}}, "PBE0-D3(BJ) against ωB97M-V": {"on_each_member's_sign": {"agree": 3, "disagree": 0}, "on_each_pair's_order": {"agree": 2, "disagree": 0, "too_close_to_tell": 1}, "mean_difference": -0.0667, "mean_absolute_difference_as_percent_of_the_mean_size": 20.8, "mean_absolute_difference_in_changes_between_members_as_percent_of_their_mean_size": 9.1}, "r²SCAN-D4 against ωB97M-V": {"on_each_member's_sign": {"agree": 3, "disagree": 0}, "on_each_pair's_order": {"agree": 2, "disagree": 0, "too_close_to_tell": 1}, "mean_difference": -0.0733, "mean_absolute_difference_as_percent_of_the_mean_size": 22.9, "mean_absolute_difference_in_changes_between_members_as_percent_of_their_mean_size": 9.1}, "B2GP-PLYP-D3(BJ) against ωB97M-V": {"on_each_member's_sign": {"agree": 3, "disagree": 0}, "on_each_pair's_order": {"agree": 2, "disagree": 0, "too_close_to_tell": 1}, "mean_difference": 0.0133, "mean_absolute_difference_as_percent_of_the_mean_size": 4.2, "mean_absolute_difference_in_changes_between_members_as_percent_of_their_mean_size": 4.5}}}, {"quantity": "the threshold at 0 K of dissociative ionisation, in eV", "methods_and_checks": ["A threshold is the least energy that an electron has to bring for the parts at rest, with no barrier or resonance calculated, and a negative one means that the step gives out energy. Single points in PySCF, in a triple-zeta basis with diffuse functions (quadruple zeta for CCSD(T)), on ωB97X-D3(BJ) structures, with a shared spin–orbit shift and, unless the value is vertical, zero-point energy. A member may never have been made. Each ion has the lowest form that any start reached. Other isomers weren't searched for, and may lie lower. The check that follows covers only the members that are marked as within it. On 16 measured thresholds of dissociative ionisation (of halomethanes, three hydrides and three carbonyls), ωB97M-V is off by a mean of 0.25 eV (2.1%), which passes the limit of 3% that was set beforehand, as do its trends."], "members": [{"member": "e⁻ + ZnMe(hfac) → ZnMe⁺ + hfac + 2 e⁻ (X = Me)", "ωB97M-V": 11.71, "PBE0-D3(BJ)": 11.67, "r²SCAN-D4": 11.85, "B2GP-PLYP-D3(BJ)": 11.88}, {"member": "e⁻ + ZnCl(hfac) → ZnCl⁺ + hfac + 2 e⁻ (X = Cl)", "ωB97M-V": 13.12, "PBE0-D3(BJ)": 13.14, "r²SCAN-D4": 13.33, "B2GP-PLYP-D3(BJ)": 13.36}, {"member": "e⁻ + Zn(OH)(hfac) → Zn(OH)⁺ + hfac + 2 e⁻ (X = OH, hydroxo)", "ωB97M-V": 12.9, "PBE0-D3(BJ)": 12.91, "r²SCAN-D4": 13.06, "B2GP-PLYP-D3(BJ)": 13.1}], "agreement": {"margin": 0.05, "all methods": {"on_each_member's_sign": {"agree": 3, "disagree": 0}, "on_each_pair's_order": {"agree": 3, "disagree": 0}}, "PBE0-D3(BJ) against ωB97M-V": {"on_each_member's_sign": {"agree": 3, "disagree": 0}, "on_each_pair's_order": {"agree": 3, "disagree": 0}, "mean_difference": -0.00333, "mean_absolute_difference_as_percent_of_the_mean_size": 0.2, "mean_absolute_difference_in_changes_between_members_as_percent_of_their_mean_size": 4.3}, "r²SCAN-D4 against ωB97M-V": {"on_each_member's_sign": {"agree": 3, "disagree": 0}, "on_each_pair's_order": {"agree": 3, "disagree": 0}, "mean_difference": 0.17, "mean_absolute_difference_as_percent_of_the_mean_size": 1.4, "mean_absolute_difference_in_changes_between_members_as_percent_of_their_mean_size": 5.0}, "B2GP-PLYP-D3(BJ) against ωB97M-V": {"on_each_member's_sign": {"agree": 3, "disagree": 0}, "on_each_pair's_order": {"agree": 3, "disagree": 0}, "mean_difference": 0.203, "mean_absolute_difference_as_percent_of_the_mean_size": 1.6, "mean_absolute_difference_in_changes_between_members_as_percent_of_their_mean_size": 5.0}}}, {"quantity": "the threshold at 0 K of dissociative attachment, with the electron on what remains, in eV", "methods_and_checks": ["A threshold is the least energy that an electron has to bring for the parts at rest, with no barrier or resonance calculated, and a negative one means that the step gives out energy. Single points in PySCF, in a triple-zeta basis with diffuse functions (quadruple zeta for CCSD(T)), on ωB97X-D3(BJ) structures, with a shared spin–orbit shift and, unless the value is vertical, zero-point energy. A member may never have been made. Each ion has the lowest form that any start reached. Other isomers weren't searched for, and may lie lower. Thresholds of attachment aren't checked against measurements."], "members": [{"member": "e⁻ + ZnMe(hfac) → ZnMe⁻ + hfac (X = Me)", "ωB97M-V": 3.65, "PBE0-D3(BJ)": 3.62, "r²SCAN-D4": 3.67, "B2GP-PLYP-D3(BJ)": 3.88}, {"member": "e⁻ + ZnCl(hfac) → ZnCl⁻ + hfac (X = Cl)", "ωB97M-V": 2.09, "PBE0-D3(BJ)": 2.11, "r²SCAN-D4": 2.15, "B2GP-PLYP-D3(BJ)": 2.34}, {"member": "e⁻ + Zn(OH)(hfac) → Zn(OH)⁻ + hfac (X = OH, hydroxo)", "ωB97M-V": 2.7, "PBE0-D3(BJ)": 2.71, "r²SCAN-D4": 2.73, "B2GP-PLYP-D3(BJ)": 2.94}], "agreement": {"margin": 0.05, "all methods": {"on_each_member's_sign": {"agree": 3, "disagree": 0}, "on_each_pair's_order": {"agree": 3, "disagree": 0}}, "PBE0-D3(BJ) against ωB97M-V": {"on_each_member's_sign": {"agree": 3, "disagree": 0}, "on_each_pair's_order": {"agree": 3, "disagree": 0}, "mean_difference": 0.0, "mean_absolute_difference_as_percent_of_the_mean_size": 0.7, "mean_absolute_difference_in_changes_between_members_as_percent_of_their_mean_size": 3.2}, "r²SCAN-D4 against ωB97M-V": {"on_each_member's_sign": {"agree": 3, "disagree": 0}, "on_each_pair's_order": {"agree": 3, "disagree": 0}, "mean_difference": 0.0367, "mean_absolute_difference_as_percent_of_the_mean_size": 1.3, "mean_absolute_difference_in_changes_between_members_as_percent_of_their_mean_size": 2.6}, "B2GP-PLYP-D3(BJ) against ωB97M-V": {"on_each_member's_sign": {"agree": 3, "disagree": 0}, "on_each_pair's_order": {"agree": 3, "disagree": 0}, "mean_difference": 0.24, "mean_absolute_difference_as_percent_of_the_mean_size": 8.5, "mean_absolute_difference_in_changes_between_members_as_percent_of_their_mean_size": 1.3}}}]}